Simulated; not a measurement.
{"formula": "Ag", "space_group": "Fm-3m", "property": "relaxed structure and ground state", "method": {"name": "RPBE", "program": "dft", "in_general": "The crystal is relaxed with density functional theory in a plane-wave PAW code, using RPBE, a GGA functional, with spin. DFT starts from a learned potential's guess (PET-MAD or PET-OMat) where that lies near the starting structure, and from the starting structure too where the guess goes far. A few collinear magnetic orders are tried wherever a moment survives, and the relaxation keeps the starting symmetry unless such an order lowers it. All this is at 0 K, for perfectly ordered crystals, without zero-point energy, spin–orbit coupling, a Hubbard U or long-range dispersion forces."}, "structure": {"cell": {"a": 4.211}, "sites": [["Ag", "4a", 0, 0, 0]], "relaxed_in": "RPBE", "starting_structure": "a measured one from the Crystallography Open Database", "before_relaxation": {"space_group": "Fm-3m", "cell": {"a": 4.086}, "sites": [["Ag", "4a", 0, 0, 0]]}}, "values": {"volume_Å3_per_atom": 18.67, "density_g_per_cm3": 9.6, "formation_energy_eV_per_atom": 0.0, "band_gap_eV": 0.0, "magnetic_order": "none"}, "measured": ["Measured at 293 K: a = 4.086 Å (Suh et al., Journal of Materials Science, 1988; COD 9013045). The relaxed volume is 9.5% larger."], "notes_on_the_results": {"notes": ["Relaxed Ag: space group Fm-3m, 1 atom in the primitive cell, 18.67 Å³ per atom, 9.60 g/cm³", "Neighbours: Ag has 12 Ag at 2.98 Å [cuboctahedron].", "Formation energy: 0.000 eV per atom, from fcc Ag (space group Fm-3m).", "Magnetism: no moments. No lower state came from starting with parallel spins.", "Band gap (RPBE): none, so it is a metal. The density of states at the Fermi level, averaged over about 0.1 eV, is 0.28 per eV per atom."]}, "run_times": {"this_calculation": ["RPBE single point, 3 runs (1 atom): from 1 s (8×8×8 k-mesh, spin-polarised) to 3 s (14×14×14 k-mesh, spin-polarised, light settings) on 4 vCPUs, summing to 6 s.", "RPBE relaxation, 2 runs (1 atom): 4 s (17×17×17 k-mesh, 5 steps) and 8 s (22×22×22 k-mesh, 4 steps) on 4 vCPUs.", "RPBE single point with band energies (1 atom, 13×13×13 k-mesh, bands at 332 k-points): 2 s on 4 vCPUs (AMD EPYC).", "Together these used 80 vCPU-seconds."]}}